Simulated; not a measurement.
{"formula": "Ca0.25Ba0.75F2", "space_group": "Pnma", "property": "random alloy", "of": {"alloy": "Ca1-xBaxF2", "x": 0.75}, "method": {"name": "r²SCAN on a special quasirandom cell of 120 atoms, at 0 K and without the entropy of mixing; the gap is HSE06's without spin–orbit coupling, self-consistent on one k-point, plus what a dense mesh adds in the end members, and with degenerate band edges averaged", "program": "The DFT code, and icet 4.0 for the arrangement"}, "notes": ["The gap with spin–orbit coupling is HSE06's, less the 0.02 eV that the coupling takes from the end members' gaps in r²SCAN, in proportion.", "The formation energy is relative to bcc Ba, fcc Ca and F₂ molecules."], "caution": "Some of these results are doubtful; see the notes after them.", "structure": {"cell": {"a": 6.547, "b": 3.979, "c": 7.678}, "sites": [[{"Ca": 0.25, "Ba": 0.75}, "4c", 0.2526, 0.25, 0.1085], ["F", "4c", 0.3509, 0.25, 0.4261], ["F", "4c", 0.4807, 0.25, 0.8344]], "relaxed_in": "r²SCAN", "starting_structure": "one between the relaxed CaF2 and BaF2, both begun in the structure of CaF2, which is a calculated one from the Materials Project"}, "values": {"band_gap_eV": 8.93, "band_gap_with_spin_orbit_eV": 8.91, "gap_type": null, "bowing_at_this_x_eV": null, "end_members_gaps_in_this_structure_eV": {"CaF2": 10.02, "BaF2": 9.12}, "mixing_energy_meV_per_atom": 27.2, "interaction_parameter_eV_per_shared_site": 0.435, "formation_energy_eV_per_atom": -4.148, "density_g_per_cm3": 5.01, "volume_Å3_per_atom": 16.67, "volume_above_vegards_law_percent": 2.0}, "ground_state": {"method": "r²SCAN", "program": "dft", "energy_above_hull_meV_per_atom": 51}, "notes_on_the_results": {"notes": ["The valence top has only 14% of its weight at Γ, unlike an end member's, so the gap counts as neither direct nor indirect. It may be narrower in a larger cell.", "The bowing has no value, since a band edge is unlike the end members'. Taken as they stand, the gaps would give 2.22 eV.", "Among measured and predicted phases the hull is of BaF2 (Fm-3m) and CaF2 (Fm-3m), and lies 24 meV per atom below the end members in this structure, from which the mixing energy is taken.", "The structure is the supercell's average, in CaF2's symmetry, and the atoms lie up to 0.90 Å from its sites. A learned potential took the relaxation's first steps, and DFT finished it.", "Another structure of this formula, one from Alexandria in space group I4/mmm, lies 13 meV per atom below the crystal. That structure has a formation energy of −4.161 eV per atom and 18.1 Å³ per atom, and is listed with 12 atoms in its primitive cell. On its own mesh of k-points, that structure's gap is 7.1 eV in r²SCAN."], "on_the_method": {"known_error": "In our tests on 19 halides to which it gave over 6 eV, HSE06 was 2 eV narrower than the measured gap on average."}}, "run_times": {"this_property": ["r²SCAN single point, 2 runs (12 atoms): 6 s (60 k-points, spin-polarised) and 7 s (270 k-points) on 4 vCPUs (Intel Xeon).", "r²SCAN relaxation (12 atoms, 60 k-points, 5 steps): 8 s on 4 vCPUs (Intel Xeon).", "r²SCAN single point with band energies, 2 runs (12 atoms, 60 k-points): 7 s (bands at 4 k-points) and 10 s (bands at 102 k-points) on 4 vCPUs.", "The learned potential PET-MAD, first guess at the structure, which DFT may not use (12 atoms): 8 s on 4 vCPUs (AMD EPYC).", "r²SCAN single point, 4 runs (12 atoms): from 8 s (80 k-points) to 17 s (200 k-points) on 4 vCPUs (Intel Xeon), summing to 48 s.", "r²SCAN relaxation (12 atoms, 54 k-points, 5 steps): 16 s on 4 vCPUs (Intel Xeon).", "r²SCAN relaxation (120 atoms, 2×2×2 k-mesh, 5 steps): 1.8 min on 16 vCPUs (Intel Xeon).", "r²SCAN single point with band energies, 2 runs: 7 s (12 atoms, 54 k-points, bands at 84 k-points) and 42 s (120 atoms, 1 k-point, bands at 1 k-point) on 16 vCPUs (Intel Xeon).", "r²SCAN single point with band energies, 3 runs (12 atoms): from 5 s (10 k-points, bands at 1 k-point) to 8 s (54 k-points, bands at 4 k-points) on 4 vCPUs (Intel Xeon), summing to 19 s.", "The learned potential PET-MAD, relaxations of the shaken end members, with the choice of their supercell (120 atoms): 41 s on 4 vCPUs (Intel Xeon).", "HSE06 single point with band energies, 4 runs (12 atoms, bands at 1 k-point): from 12 s (32 k-points) to 20 s (10 k-points) on 16 vCPUs (Intel Xeon), summing to 59 s.", "icet and the learned potential PET-MAD, search for a special quasirandom structure, and its relaxation to start DFT from (120 atoms): 2.3 min on 4 vCPUs (AMD EPYC).", "r²SCAN+SOC single point with band energies, 2 runs (12 atoms, 10 k-points, bands at 1 k-point): 11 to 15 s each on 4 vCPUs (Intel Xeon).", "HSE06 single point with unfolded bands (120 atoms, 1 k-point, bands at 1 k-point): 28 min on 16 vCPUs (Intel Xeon).", "Together these used 8.7 vCPU-hours.", "Its runs, timed or not, include those on its pure end members."]}}